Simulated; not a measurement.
{"formula": "Ca4Pu3RuN8", "space_group": "R-3m", "property": "band gap", "method": {"name": "HSE06, without phonons or spin–orbit coupling", "program": "dft"}, "notes": ["HSE06 exaggerates a metal's splitting of the spins, and can make a half-metal of one that really has no such gap, or no moments.", "The calculation keeps the crystal's symmetry, so it could miss a gap that needs orbitals or charges to order, or atoms to pair.", "Spin–orbit coupling, which is left out, can open a gap in a partly filled 4d or 5d shell.", "The remaining notes are on the crystal's structure and ground state.", "A partly filled 5f shell has several states in r²SCAN, and a calculation can end in one that is up to 0.1 eV per atom above the lowest, with another gap and another ranking of the magnetic orders. In our tests, r²SCAN's volumes for metals with moments on plutonium ran from 6% too small to 10% too large.", "The ground state's moments on plutonium are the spins alone, without the orbital moments that spin–orbit coupling brings. The real moments on plutonium, and their order, may be quite different, and in many such metals they vanish.", "DFT can miss strong correlation in the 5f bands of plutonium, so the real states at the Fermi level may be quite different.", "r²SCAN can give a metal moments that are too large, or that the real one lacks, and can choose the wrong order."], "caution": "Some of these results are doubtful; see the notes after them.", "structure": {"cell": {"a": 6.754, "c": 16.893}, "sites": [["Ca", "3a", 0, 0, 0], ["Ca", "9e", 0.5, 0, 0], ["Pu", "9d", 0.5, 0, 0.5], ["Ru", "3b", 0, 0, 0.5], ["N", "6c", 0, 0, 0.2417], ["N", "18h", 0.1672, 0.8328, 0.094]], "relaxed_in": "r²SCAN", "starting_structure": "a calculated one from the Alexandria database"}, "values": {"band_gap_eV": 0.0, "gap_of_one_spin_eV": 2.29}, "ground_state": {"method": "r²SCAN", "program": "dft", "energy_above_hull_meV_per_atom": 36, "band_gap_eV": 0.0, "band_gap_with_spin_orbit_eV": 0.0, "magnetic_order": "ferrimagnetic"}, "notes_on_the_results": {"notes": ["It is a half-metal in HSE06: the minority spin has a gap of 2.29 eV, with the Fermi level about 0.8 eV above the gap's lower edge.", "In r²SCAN it is a half-metal too.", "The remaining notes are on the crystal's structure and ground state.", "Spin–orbit coupling takes the ground state's density of states at the Fermi level from 0.24 to 0.12 per eV per atom."], "on_the_method": {"known_error": "In our tests HSE06 and r²SCAN disagreed on which magnets are half-metals, as on Co₂MnSi and Co₂FeSi, and we have no test of one spin's gap against measurement."}}, "run_times": {"this_property": ["HSE06 single point with band energies (16 atoms, 4×4×4 k-mesh, bands at 8 k-points, spin-polarised): 7.4 min on 16 vCPUs (Intel Xeon).", "PBEsol+U single point, 7 runs (16 atoms, 16 k-points, spin-polarised): 12 to 35 s each on 4 vCPUs (Intel Xeon), summing to 3.1 min.", "PBEsol+U search for the lowest filling of the orbitals (16 atoms, 16 k-points, spin-polarised, light settings): 5.7 min on 4 vCPUs (Intel Xeon).", "HSE06 single point with band energies, with its SCF unconverged, 6 runs (16 atoms, 4×4×4 k-mesh, bands at 8 k-points, spin-polarised): 1.9 to 7.9 min each on 16 vCPUs, summing to 23 min.", "Together these used 8.7 vCPU-hours."]}}